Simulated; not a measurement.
{"formula": "BiOCl", "space_group": "P4/nmm", "property": "a first look at the phonon spectrum and its stability", "method": {"name": "harmonic phonons in a learned potential, starting from the crystal as relaxed in r²SCAN+rVV10", "program": "the learned potential PET-MAD", "settings": {"potential": "PET-MAD"}, "run_in": "PET-MAD", "by_quantity": ["standard entropy: PET-MAD, harmonic, on a structure that the potential relaxed and DFT didn't, at 298 K", "heat capacity: PET-MAD, harmonic, at constant volume, on a structure that the potential relaxed and DFT didn't, at 298 K", "highest phonon at Γ without LO–TO splitting: PET-MAD, harmonic, on a structure that the potential relaxed and DFT didn't"], "in_general": "The potential, and not DFT, relaxes the crystal. Force constants come from moving each atom in a supercell. A potential has no electric fields or spins, so the LO–TO splitting is missing. In PET-MAD, 14 of 217 non-magnetic crystals known at room temperature have imaginary modes, and nine in ten of the stable ones' entropies lie within 8% of measured ones (CRC Handbook; Robie and Hemingway, 1995). The potential gives the forces, and no DFT is run. Our own scripts relax the crystal, and find the force constants and frequencies at the calculated wavevectors. phonopy interpolates, and the scripts sum over its modes.", "caveats": ["The potential has no electric fields, so a polar insulator's LO–TO splitting is missing, and the top of its spectrum may be too low. PET-MAD learned no dispersion forces, so the low modes that move whole layers, chains or molecules are unsure."]}, "notes": ["Harmonic phonons in the learned potential PET-MAD, which learned r²SCAN, from moving each atom in a supercell at least 15 Å across. The potential itself relaxed the crystal, to 19.07 Å³ per atom, and every value here is for that structure, which DFT didn't relax. The potential has no electric fields, so a polar insulator's LO–TO splitting is missing, and the top of its spectrum may be too low. PET-MAD learned no dispersion forces, so the low modes that move whole layers, chains or molecules are unsure.", "Dispersion: every mode's frequency in cm⁻¹ along three lines from Γ, in the reciprocal axes of the conventional cell, up to the wave that doubles the primitive cell. A point with * is interpolated."], "structure": {"origin_choice": 2, "cell": {"a": 3.887, "c": 7.377}, "sites": [["Bi", "2c", 0.25, 0.25, 0.17], ["O", "2a", 0.75, 0.25, 0], ["Cl", "2c", 0.25, 0.25, 0.6492]], "relaxed_in": "r²SCAN+rVV10", "starting_structure": "a measured one from the Crystallography Open Database"}, "values": {"has_no_imaginary_phonon_by_a_learned_potential": true, "lowest_optical_phonon_at_Γ_(negative_if_imaginary)_by_a_learned_potential_in_cm⁻¹": 65, "highest_phonon_at_Γ_without_the_LO_shift_by_a_learned_potential_in_cm⁻¹": 469, "lowest_phonon_among_the_waves_that_double_the_cell_(negative_if_imaginary)_by_a_learned_potential_in_cm⁻¹": 21, "most_imaginary_phonon_(negative_or_0_if_there_is_none)_by_a_learned_potential_in_cm⁻¹": 0, "top_of_the_phonon_spectrum_by_a_learned_potential_in_cm⁻¹": 516, "mean_phonon_frequency_by_a_learned_potential_in_cm⁻¹": 202, "ratio_of_the_lowest_phonon_gap's_upper_edge_to_its_lower_(1_if_there_is_no_gap)_by_a_learned_potential": 1.22, "zero-point_energy_by_a_learned_potential_in_meV_per_atom": 37.6, "vibrational_entropy_at_298_K_by_a_learned_potential_in_J/(K·mol_of_atoms)": 32.9, "harmonic_heat_capacity_at_298_K_by_a_learned_potential_in_J/(K·mol_of_atoms)": 22.5}, "notes_on_the_results": {"notes": ["Stability: no mode is imaginary at the wavevectors that were calculated, and the interpolation finds none between them, though it can miss a weak instability to a uniform strain.", "At Γ the optical modes are at 65 (×2), 78 (×2), 130, 134 (×2), 140, 194, 277 (×2), 384, 433 (×2) and 469 cm⁻¹. The whole spectrum's top is 516 cm⁻¹.", "On the zone's boundary, where a wave doubles the cell, the lowest mode at each point is 21 cm⁻¹ at Z, 58 cm⁻¹ at X, 58 cm⁻¹ at R, 63 cm⁻¹ at M and 65 cm⁻¹ at A. The softest has 93% of its kinetic energy on Bi, and moves the atoms mostly perpendicular to c. Bi moves furthest.", "Branches, with each element's share of their kinetic energy: 12 from 0 to 196 cm⁻¹ (49% Bi, 49% Cl); 6 from 238 to 516 cm⁻¹ (97% O). The gap between them is 42 cm⁻¹ wide, and the frequency of its upper edge is 1.22 times that of its lower edge.", "The mean frequency is 202 cm⁻¹. By element it is 93 for Bi, 372 for O and 142 for Cl. At 298 K the root-mean-square displacement along one axis, averaged over all directions, is 0.097 Å for Bi, 0.092 Å for O and 0.119 Å for Cl.", "The zero-point energy is 37.6 meV per atom, and the vibrational free energy, with it, is −16 meV per atom at 298 K, −147 at 600 K and −380 at 1000 K. At 298 K the entropy is 32.9 and the heat capacity at constant volume 22.5 J/(K·mol of atoms), which is 90% of 3R. These leave out anharmonicity, thermal expansion and any part of the electrons or spins.", "Along (ζ, 0, 0), ζ = 0: 0 (×3), 65 (×2), 78 (×2), 130, 134 (×2), 140, 194, 277 (×2), 384, 433 (×2), 469; ζ = 1/8*: 19, 27, 43, 64, 82, 86, 132, 134, 136, 137, 146, 190, 287, 333, 382, 428, 430, 465; ζ = 1/4: 38, 44, 63, 75, 105, 106, 132, 133, 139, 140, 155, 185, 312, 374, 406, 419, 430, 453; ζ = 3/8*: 52, 53, 61, 85, 122, 124, 128, 132, 142, 143, 149, 179, 344, 368, 382, 400, 428, 451; ζ = 1/2: 58 (×2), 72 (×2), 124 (×2), 137 (×2), 142 (×2), 165 (×2), 369 (×2), 375 (×2), 424 (×2).", "Along (ζ, ζ, 0), ζ = 0: as above; ζ = 1/8*: 25, 30, 61, 76, 85, 113, 132, 134, 136, 139, 152, 186, 289, 367, 376, 418, 424, 466; ζ = 1/4: 50, 52, 87, 90, 92, 112, 128, 135, 141, 143, 152, 182, 255, 358, 371, 379, 449, 470; ζ = 3/8*: 40, 71, 84, 86, 103, 127, 137 (×2), 151, 152, 153, 172, 240, 306, 328, 332, 476, 485; ζ = 1/2: 63 (×2), 86 (×2), 122 (×2), 149 (×2), 152 (×2), 158 (×2), 255 (×2), 308 (×2), 490 (×2).", "Along (0, 0, ζ), ζ = 0: as above; ζ = 1/8*: 9 (×2), 12, 65 (×2), 81 (×2), 132 (×2), 133, 145, 195, 277 (×2), 384, 433 (×2), 476; ζ = 1/4*: 16 (×2), 22, 65 (×2), 88 (×2), 127 (×2), 133, 162, 196, 278 (×2), 384, 433 (×2), 493; ζ = 3/8*: 20 (×2), 29, 64 (×2), 97 (×2), 120 (×2), 133, 179, 196, 278 (×2), 384, 433 (×2), 509; ζ = 1/2: 21 (×2), 31, 64 (×2), 104 (×2), 113 (×2), 133, 190, 191, 278 (×2), 384, 433 (×2), 516."]}, "run_times": {"this_calculation": ["The learned potential PET-MAD, relaxation, and finite-displacement phonons in a supercell (192 atoms, 36 displacements): 25 s on 4 vCPUs (Intel Xeon).", "phonopy, phonon spectrum and thermal properties from given force constants (6 atoms): 2 s on 4 vCPUs (Intel Xeon).", "phonopy, phonon dispersion from given force constants (6 atoms): 2 s on 4 vCPUs (Intel Xeon).", "Together these used 1.9 vCPU-minutes."]}}